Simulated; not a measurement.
{"formula": "Co3Al4", "space_group": "R-3m", "property": "magnetic ordering temperature, exchange couplings and magnons", "method": {"name": "r²SCAN linear response, with a classical Monte Carlo", "program": "The DFT code and UppASD 6.0.2"}, "notes": ["The spins are turned slightly, with all the electrons free to relax, and the energy is mapped on E = −Σ J e·e over pairs of unit vectors, so a positive J favours parallel spins.", "The Curie–Weiss temperature is much rougher than an ordering temperature, and can have the wrong sign where couplings compete.", "A coupling's neighbours are the number of such pairs that an atom of its first site has, on average.", "An element's sites are numbered as they come in the structure.", "The remaining notes are on the crystal's structure and ground state.", "r²SCAN puts the magnetic metals Cr, Fe and Co too low in energy beside many of their compounds, so one that has been made can seem unstable, most of all where that element is among its competing phases.", "r²SCAN can give a metal moments that are too large, or that the real one lacks, and can choose the wrong order."], "caution": "Some of these results are doubtful; see the notes after them.", "structure": {"cell": {"a": 4.083, "c": 17.849}, "sites": [["Co", "3a", 0, 0, 0], ["Co", "6c", 0, 0, 0.4335], ["Al", "6c", 0, 0, 0.1333], ["Al", "6c", 0, 0, 0.2923]], "relaxed_in": "r²SCAN", "starting_structure": "a calculated one from the Open Quantum Materials Database"}, "values": {"curie_temperature_K": 489, "mean_field_temperature_K": 737, "curie_weiss_temperature_K": 695, "model_keeps_the_order": true, "magnon_bandwidth_meV": 817, "spin_wave_stiffness_meV_Å2": 520, "exchange_stiffness_pJ_per_m": 7.3, "mean_spins_with_what_they_induce_μB": {"Co1": 0.81, "Co2": 1.11}, "chief_couplings": [{"pair": "Co2–Co2", "distance_Å": 2.37, "neighbours": 1, "J_meV": 66.5}, {"pair": "Co2–Co2", "distance_Å": 4.08, "neighbours": 6, "J_meV": -3.0}, {"pair": "Co2–Co2", "distance_Å": 4.28, "neighbours": 3, "J_meV": -6.9}, {"pair": "Co2–Co2", "distance_Å": 4.72, "neighbours": 6, "J_meV": 3.6}, {"pair": "Co2–Co2", "distance_Å": 5.92, "neighbours": 3, "J_meV": 6.6}, {"pair": "Co1–Co2", "distance_Å": 2.96, "neighbours": 6, "J_meV": 36.9}, {"pair": "Co1–Co1", "distance_Å": 4.08, "neighbours": 6, "J_meV": -4.0}]}, "ground_state": {"method": "r²SCAN", "program": "dft", "energy_above_hull_meV_per_atom": 69, "magnetic_order": "ferromagnetic"}, "notes_on_the_results": {"notes": ["In this calculation it is a metal.", "All of one atom's couplings add up to: Co1 +211, Co2 +180 meV. The model fades them out between 12 and 24 Å, and each sum is of the faded ones, though the chief couplings are given whole.", "In the model this order is stable against every small turn, so no spiral, canting or other order lies lower.", "Moments this small change their size as they turn, which the model leaves out, so the temperatures may be wrong by a factor of two or more.", "The magnons are from linear spin-wave theory without anisotropy. Their stiffness is the geometric mean of three principal values that run from 390 to 940 meV Å². The higher magnons would be broadened by the electrons' spin flips. The model holds these small moments at a fixed size, so its magnons may be far off.", "The response is on a k-mesh of 1,323 points, with a smearing of 0.1 eV.", "A metal's distant couplings converge slowly. In our test on 142 metals of up to 16 atoms, by the force theorem, a k-mesh 1.5 times as fine, with the couplings faded out by 36 Å, changed the mean-field temperature by a median 1%. It changed those stiffnesses and magnon speeds that we would give as values by a median 3%, and one in ten by over 14%, and it reversed the order's stability against small turns in 9 of the metals."]}, "run_times": {"this_property": ["r²SCAN single point (7 atoms, 196 k-points, spin-polarised, light settings): 6 s on 4 vCPUs (AMD EPYC).", "r²SCAN single point with exchange couplings (7 atoms, 1,323 k-points, spin-polarised): 9.4 min on 4 vCPUs (Intel Xeon).", "UppASD, classical Heisenberg Monte Carlo temperature scan with the model's ground state and spin waves (3 spins and 3,049 couplings per cell, supercells of some thousands of spins): 6.5 min on 4 vCPUs (Intel Xeon).", "Together these used 64 vCPU-minutes."]}}